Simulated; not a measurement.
{"formula": "Gd4Ni6Al23", "space_group": "C2/m", "property": "Mössbauer parameters", "of": {"nucleus": "155Gd"}, "method": {"name": "r²SCAN", "program": "dft", "known_error": "In our tests its isomer shifts missed 17 measured ones by 0.02 mm/s on average, of a range of 0.7."}, "notes": ["The parameters are for atoms at rest. Velocities are for the γ ray of 86.5 keV. The coupling is eQVzz, for the ground level's tabulated quadrupole moment Q of +1270 mb (Stone, IAEA, INDC(NDS)-0833, 2021). A site's number counts its element's sites in the structure's order.", "The isomer shift is against a source in SmPd₃, from the density at the nucleus by a straight line that is fitted to the measured shifts of 17 sites. Thirteen of those sites are in closely related silicides, and none is in an oxide. In our tests on three metals, Vzz was 0.4 to 1.6 times the measured one.", "Spin–orbit coupling is left out, which can move the gradients at and beside Gd. In our tests it moved some heavy elements' by next to nothing, and Bi's in Bi₂Se₃ by over half.", "The gradients are those of the magnetic state, whose order, uneven filling of the orbitals or slight distortion can give a site a gradient or an asymmetry that the structure's symmetry forbids.", "The remaining notes are on the crystal's structure and ground state.", "r²SCAN can choose the wrong magnetic order in a metal."], "values": {"sites": {"Gd1": {"isomer_shift_mm_per_s": 0.52, "quadrupole_coupling_mm_per_s": 3.24, "Vzz_1e21_V_per_m2": 7.36, "asymmetry": 0.33, "Vzz_axis": "at 81° to its shortest bond (to Al)"}, "Gd2": {"isomer_shift_mm_per_s": 0.51, "quadrupole_coupling_mm_per_s": 2.66, "Vzz_1e21_V_per_m2": 6.04, "asymmetry": 0.63, "Vzz_axis": "towards a neighbouring Al"}}, "mean_isomer_shift_mm_per_s": 0.51}, "structure": {"cell": {"a": 15.812, "b": 4.064, "c": 18.182, "beta": 112.97}, "sites": [["Gd", "4i", 0.2646, 0, 0.718], ["Gd", "4i", 0.428, 0, 0.0934], ["Ni", "4i", 0.0073, 0, 0.6355], ["Ni", "4i", 0.227, 0, 0.8984], ["Ni", "4i", 0.3107, 0, 0.4326], ["Al", "2a", 0, 0, 0], ["Al", "4i", 0.0808, 0, 0.1872], ["Al", "4i", 0.09, 0, 0.5501], ["Al", "4i", 0.0907, 0, 0.7794], ["Al", "4i", 0.1446, 0, 0.3581], ["Al", "4i", 0.2023, 0, 0.0209], ["Al", "4i", 0.2549, 0, 0.5459], ["Al", "4i", 0.2758, 0, 0.1759], ["Al", "4i", 0.3766, 0, 0.9045], ["Al", "4i", 0.3913, 0, 0.3384], ["Al", "4i", 0.4316, 0, 0.5602], ["Al", "4i", 0.4679, 0, 0.7178]], "relaxed_in": "r²SCAN", "starting_structure": "a calculated one from the Open Quantum Materials Database"}, "ground_state": {"method": "r²SCAN", "program": "dft", "energy_above_hull_meV_per_atom": 1, "magnetic_order": "antiferromagnetic"}, "notes_on_the_results": {"notes": ["No hyperfine field is given, since in our tests at Eu and Gd its contact part was 3 to 8 times the whole measured field."]}, "run_times": {"this_property": ["r²SCAN single point with electric field gradients, 2 runs (66 atoms, spin-polarised): 2.5 min (60 k-points) and 9.1 min (150 k-points) on 16 vCPUs (AMD EPYC)."]}}